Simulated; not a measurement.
{"formula": "K3SiH7", "space_group": "C2/m", "property": "orbital make-up of the electronic states", "method": {"name": "r²SCAN, with Löwdin's projections of the states", "program": "our DFT code", "known_error": "In our tests on 61 crystals, our DFT code and VASP agreed within 0.05 eV on a centre and 1 point on a share nine times in ten, but another choice of orbitals often changes a share by 10 to 60% of itself, and typically moves a centre by 0.1 eV, or by 0.3 for an early metal's d and 0.7 for a metal's p."}, "notes": ["Our DFT code projects the states on free atoms' orbitals, made orthogonal by Löwdin's method, and our own script averages over energy, so counts and shares are approximate.", "A shell's centre is the mean energy of the middle 80% of its filled states, over all its element's atoms, and its marks are the means around their 10% and 90% points. Its count includes its share of the bonds, so a formally empty shell has one too.", "Energies are from the valence-band top, and states are counted down to −12 eV, or −17 for K 3p and Si 3p. A shell may have gaps between its marks, so its centre is a mean and needn't be a level. Weight in a distant band can pull a mark far out, and the centre too.", "The shares of the highest filled and the lowest empty state are means over any states that are degenerate with them. Those within 0.3 eV can differ, since a flatter band nearby can outweigh that state.", "The remaining notes are on the crystal's structure and ground state.", "The gap in r²SCAN is typically 20 to 30% too narrow, by our tests."], "caution": "Some of these results are doubtful; see the notes after them.", "values": {"filled_shells": {"K 3p": {"electrons_per_atom": 6.0, "centre_eV": -13.9, "lower_mark_eV": -14.1, "upper_mark_eV": -13.7}, "Si 3p": {"electrons_per_atom": 2.7, "centre_eV": -4.09, "lower_mark_eV": -4.4, "upper_mark_eV": -3.8}, "H 1s": {"electrons_per_atom": 1.3, "centre_eV": -2.39, "lower_mark_eV": -6.8, "upper_mark_eV": -0.6}}, "shares_within_0.3_eV_of_the_valence_band_top_percent": {"H 1s": 95, "the rest": 5}, "shares_within_0.3_eV_of_the_conduction_band_bottom_percent": {"H 1s": 16, "Si 3p": 1, "the rest": 83}, "shares_of_the_highest_filled_state_percent": {"H 1s": 96, "the rest": 4}, "shares_of_the_lowest_empty_state_percent": {"H 1s": 19, "the rest": 81}}, "structure": {"cell": {"a": 7.445, "b": 7.556, "c": 5.749, "beta": 92.15}, "sites": [["K", "2a", 0, 0, 0], ["K", "4f", 0.25, 0.25, 0.5], ["Si", "2b", 0, 0.5, 0], ["H", "2c", 0, 0, 0.5], ["H", "4i", 0.4005, 0, 0.2467], ["H", "8j", 0.1348, 0.3501, 0.095]], "relaxed_in": "r²SCAN", "starting_structure": "a calculated one from the Alexandria database"}, "ground_state": {"method": "r²SCAN", "program": "our DFT code", "energy_above_hull_meV_per_atom": 57, "magnetic_order": "none"}, "notes_on_the_results": {"notes": ["The highest energy at which K 3p holds most of the states is −13.63 eV, and the next band begins 4.35 eV above that.", "The rest of the states lies in shells that aren't named, such as most elements' outer s, or in no orbital, as between the atoms. At the conduction-band bottom it is so large that the named shells are a poor description. Most metals' empty p shells aren't projected on, so their neighbours' counts and shares take in part of that weight."]}, "run_times": {"this_property": ["Our DFT code, r²SCAN single point with density of states (11 atoms, 5×5×5 k-mesh, 1,210-point k-mesh for the density of states): 19 s on 16 vCPUs (Intel Xeon)."]}}